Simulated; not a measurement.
{"formula": "Bi3Ru3O11", "space_group": "Pn-3", "property": "effective masses", "method": {"name": "HSE06 without spin–orbit coupling or phonons, as the bare bands' conductivity masses, averaged over each edge's carriers at 300 K", "program": "dft", "known_error": "We have no test on magnets or on bands so narrow or on so narrow a gap, and in our tests on 15 crystals without moments and with gaps over 1 eV, HSE06's electron masses were typically 10% from the measured ones, while holes' are less sure."}, "notes": ["Spin–orbit coupling on its heavy atoms can change the masses markedly.", "Coordinates of k are in the reciprocal axes of the conventional cell.", "The remaining notes are on the crystal's structure and ground state.", "Without a U, r²SCAN can turn an insulating oxide or halide with moments into a metal.", "The magnetic orders were compared without spin–orbit coupling, which is strong on Ru, and can change which is lowest.", "r²SCAN can give a metal moments that are too large, or that the real one lacks, and can choose the wrong order."], "caution": "Some of these results are doubtful; see the notes after them.", "values": {"electron_mass_mₑ": 15, "electron_density_of_states_mass_mₑ": 5.4, "effective_density_of_conduction_states_at_300_K_per_cm3": 3.2e+20, "hole_mass_mₑ": 0.99, "hole_density_of_states_mass_mₑ": 0.67, "effective_density_of_valence_states_at_300_K_per_cm3": 1.4e+19}, "structure": {"origin_choice": 2, "cell": {"a": 9.312}, "sites": [["Bi", "4b", 0, 0, 0], ["Bi", "8e", 0.3837, 0.3837, 0.3837], ["Ru", "12g", 0.113, 0.75, 0.25], ["O", "8e", 0.1475, 0.1475, 0.1475], ["O", "12f", 0.59, 0.25, 0.25], ["O", "24h", 0.0364, 0.1002, 0.7561]], "relaxed_in": "r²SCAN", "starting_structure": "a measured one from the Crystallography Open Database"}, "ground_state": {"method": "r²SCAN", "program": "dft", "energy_above_hull_meV_per_atom": 0, "magnetic_order": "ferrimagnetic", "kind_of_order_is_decided_in_this_method": false}, "notes_on_the_results": {"notes": ["Electrons at 300 K, from the DFT code's levels in HSE06, without spin–orbit coupling, which isn't set up here for magnets. The sums are on a k-mesh of 512 points, which is filled where there are carriers. HSE06's levels were found at 419 distinct points, and give a gap of 0.27 eV. The electrons lie in one valley that takes in k = (0.2, 0.2, 0.19) and the points equivalent to it.", "Over all their valleys, the conductivity mass is 15.5 mₑ in all directions. The density-of-states mass is 5.41 mₑ, and so the complexity factor is 0.2, which is that mass over the conductivity mass's harmonic mean in all three directions, both unrounded, to the power 3/2. Among the calculated states within 0.1 eV of the edge, the next band of its spin lies at least 0.34 eV higher at the same wavevector.", "The electrons' edge is of the minority spin. The density-of-states mass is that of one band with both spins which would hold as many carriers. In these bands the largest site moment is 1.30 μB, against r²SCAN's 0.71 μB. The masses are averaged over any magnetic domains, with the moments held in their order, which a real crystal may have lost at 300 K.", "The least direct gap is only 0.32 eV. Light masses often go nearly as that gap, and then share HSE06's error in it. Their mean at 300 K can be well above the mass at the edge itself.", "Holes at 300 K, from the DFT code's levels in HSE06, without spin–orbit coupling, which isn't set up here for magnets. The sums are on a k-mesh of 1,000 points, which is filled where there are carriers. HSE06's levels were found at 415 distinct points, and give a gap of 0.27 eV. The holes lie in one valley at Γ.", "Over all their valleys, the conductivity mass is 0.99 mₑ in all directions. The density-of-states mass is 0.67 mₑ, and so the complexity factor is 0.6, which is that mass over the conductivity mass's harmonic mean in all three directions, both unrounded, to the power 3/2. Among the calculated states within 0.1 eV of the edge, the next band of its spin lies at least 0.57 eV lower at the same wavevector.", "The holes' edge is of the majority spin. The density-of-states mass is that of one band with both spins which would hold as many carriers. In these bands the largest site moment is 1.30 μB, against r²SCAN's 0.71 μB. The masses are averaged over any magnetic domains, with the moments held in their order, which a real crystal may have lost at 300 K.", "HSE06's run for the gap ends with other moments than the ground state's: the net moment per formula unit goes from 0.64 to 1.00 μB.", "HSE06 can hold up moments and open a false gap in a compound of a 4d or 5d metal that is really a metal, as many ruthenates and molybdates are.", "Real carriers in bands so narrow often hop as small polarons, which are left out.", "The remaining notes are on the crystal's structure and ground state.", "One compound that might be among its lowest competing phases, Bi₁₅Ru₁₆O₅₅ (from the Materials Project, space group Cm, with 172 atoms in its primitive cell), went uncalculated, so the energy above the hull may be too low.", "The magnetic order is undecided, since the lowest states are too close to rank with confidence.", "In its magnetic order, a distortion shifts atoms by up to 0.03 Å, which is averaged out in the structure that is given."]}, "run_times": {"this_property": ["HSE06 single point with band energies (68 atoms, 4 k-points, bands at 5 k-points, spin-polarised): 2.4 min on 32 vCPUs (AMD EPYC).", "PBEsol+U single point, 6 runs (68 atoms, 4 k-points, spin-polarised): 23 s to 2.0 min each on 4 vCPUs (AMD EPYC), summing to 5.9 min.", "PBEsol+U search for the lowest filling of the orbitals (68 atoms, 4 k-points, spin-polarised, light settings): 12 min on 16 vCPUs (AMD EPYC).", "HSE06 single point with band energies, 113 runs (68 atoms, 4 k-points, spin-polarised): from 5.7 min (bands at 1 k-point) to 21 min (bands at 7 k-points) on 32 vCPUs, summing to 30 h.", "Together these used 979 vCPU-hours."]}}